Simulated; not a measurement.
{"formula": "ScAgZnIn", "space_group": "F-43m", "property": "Bader charges", "method": {"name": "r²SCAN, with Bader's analysis of the density", "program": "our DFT code", "known_error": "In our tests on over 100 crystals, our DFT code's and VASP's mean charges of an element differed by 0.01 e in the median, and by about 0.3 e at most, in perchlorates, where our DFT code's match a calculation with all the electrons."}, "notes": ["A Bader charge is not an oxidation state: in a salt it's usually smaller, and in an alloy it also counts how the atoms share the space.", "Our own script averages the atoms' charges, and gives any maximum of the density on a bond between two like atoms of a non-metal or metalloid to those atoms.", "Electrons between the atoms, as in an electride, count as an atom's unless the density has a maximum there."], "values": {"mean_charges_e": {"Sc": 1.47, "Ag": -0.88, "Zn": -0.5, "In": -0.08}, "mean_basin_volumes_Å3": {"Sc": 12.0, "Ag": 22.1, "Zn": 18.8, "In": 21.3}}, "structure": {"cell": {"a": 6.668}, "sites": [["Sc", "4a", 0, 0, 0], ["Ag", "4c", 0.25, 0.25, 0.25], ["Zn", "4d", 0.75, 0.75, 0.75], ["In", "4b", 0.5, 0.5, 0.5]], "relaxed_in": "r²SCAN", "starting_structure": "a calculated one from the Alexandria database"}, "ground_state": {"method": "r²SCAN", "program": "our DFT code", "energy_above_hull_meV_per_atom": 53, "magnetic_order": "none"}, "run_times": {"this_property": ["Our DFT code, r²SCAN single point with Bader charges (4 atoms, 14×14×14 k-mesh): 12 s on 4 vCPUs (AMD EPYC)."]}}